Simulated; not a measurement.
{"formula": "BPO4", "space_group": "I-4", "property": "the electronic and static permittivities, Born charges and optical vibrations at Γ", "method": {"name": "the dielectric response, starting from the crystal as relaxed in r²SCAN0", "program": "our DFT code", "run_in": "r²SCAN0", "as_run": ["Our DFT code calculated the response to a field and the vibrations at Γ by perturbation theory in r²SCAN0, for the relaxed crystal."], "by_quantity": ["birefringence: r²SCAN0, of the electrons alone, at long wavelengths; in size", "refractive index: r²SCAN0, of the electrons alone, at long wavelengths"], "in_general": "Perturbation theory gives the electronic permittivity and, except in most magnets, the Born charges. Where it can't take the ground state's functional, another stands in. Harmonic vibrations give the ions' part. Against measurements, r²SCAN's electronic permittivity was typically 5% off (HSE06's 2%), at worst 31% high or 66% low, and the top frequency 3%. Across 120 crystals, r²SCAN's static permittivity was typically 4% off below 20, and 21% above. Our DFT code gives the electrons' response and force constants. A repeat uses VASP. Our own scripts take slopes where runs give only forces or Berry phases, impose symmetry and sum rules, find the modes, and apply Gonze and Lee's formulas."}, "notes": ["Our DFT code calculated the response to a field and the vibrations at Γ by perturbation theory in r²SCAN0, for the relaxed crystal."], "values": {"electronic_permittivity": 2.42, "static_permittivity": 4.5, "refractive_index": 1.556, "birefringence": 0.005, "lowest_optical_vibration_at_Γ_in_cm⁻¹": 242, "highest_vibration_at_Γ_without_the_longitudinal_shift_in_cm⁻¹": 1174, "highest_vibration_at_Γ_with_the_longitudinal_shift_in_cm⁻¹": 1323}, "structure": {"cell": {"a": 4.338, "c": 6.632}, "sites": [["B", "2a", 0, 0, 0], ["P", "2c", 0, 0.5, 0.25], ["O", "8g", 0.1359, 0.2417, 0.1232]], "relaxed_in": "r²SCAN0", "starting_structure": "a measured one from the Crystallography Open Database"}, "notes_on_the_results": {"notes": ["Electronic permittivity ε∞, with the ions held: 2.42 in the plane of a and b and 2.43 along c, with a mean of 2.42. Well below the gap and above the vibrations, the mean gives a refractive index of 1.556, and the birefringence is 0.005, with the higher index for a field along c.", "Born charges in e, as means over directions: B +2.78, P +3.81, O −1.65 (principal values −2.85, −1.11 and −0.99).", "Static permittivity, with the ions free and the cell held: 4.38 in the plane of a and b and 4.81 along c, with a mean of 4.52. Of the 2.10 that the ions add to the mean, 0.42 comes from the vibration at 960 cm⁻¹ (kinetic energy 76% B and 16% O), 0.41 from that at 1118 cm⁻¹ (69% O and 31% P) and 0.41 from that at 636 cm⁻¹ (56% O, 30% P and 14% B). The lowest vibration that adds 0.1 or more is at 559 cm⁻¹ (69% O and 28% P), and adds 0.33. The polar vibrations' mean frequency, weighted by what each adds and taken over inverse squares, is 775 cm⁻¹. That leaves out those under 559 cm⁻¹, which together add only 0.08.", "Optical vibrations at Γ, without the longitudinal shift, in cm⁻¹: 242* (×2), 474, 493, 559*, 617*, 636* (×2), 945*, 960* (×2), 1095*, 1118* (×2), 1174. Those marked * are infrared-active. The lowest one's kinetic energy is 98% O, and the highest one's 100% O. With the field that a long polar wave brings, the highest frequency in any direction is 1323 cm⁻¹, and that vibration's kinetic energy is 57% O, 25% P and 19% B."]}, "run_times": {"this_calculation": ["Our DFT code, r²SCAN0 DFPT Γ-point phonons with their ground state (6 atoms, 6×6×6 k-mesh): 3.7 min on 16 vCPUs (AMD EPYC).", "Our DFT code, r²SCAN0 single point (6 atoms, 4×4×4 k-mesh): 6 s on 16 vCPUs (Intel Xeon).", "Our DFT code, r²SCAN0 DFPT permittivity and Born charges with their ground state (6 atoms, 4×4×4 k-mesh): 38 s on 16 vCPUs (Intel Xeon).", "Together these used 71 vCPU-minutes."]}}